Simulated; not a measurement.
{"formula": "KLiO", "space_group": "Cmce", "property": "effective masses", "method": {"name": "r²SCAN without spin–orbit coupling or phonons, as the bare bands' conductivity masses, averaged over each edge's carriers at 300 K", "program": "The DFT code and BoltzTraP2 26.3.1", "known_error": "We have no test on bands as narrow as its holes', whose masses depend strongly on the functional, and whose real carriers often hop as small polarons, while in our tests the electrons' masses of 12 semiconductors were 8% off HSE06's."}, "notes": ["A carrier's mass is the harmonic mean over directions.", "The distance to the next band is the least at one k-point, among the states within 0.1 eV of the edge.", "Values are capped at 50 mₑ. A heavier mass is only rough, and the interpolation's noise can make it far too light.", "The remaining notes are on the crystal's structure and ground state.", "The gap in r²SCAN is typically 20 to 30% too narrow, by our tests."], "values": {"electron_mass_mₑ": 0.48, "electron_masses_by_direction_mₑ": {"along a": 0.39, "along b": 0.54, "along c": 0.55}, "electron_density_of_states_mass_mₑ": 0.48, "effective_density_of_conduction_states_at_300_K_per_cm3": 8.3e+18, "conduction_bottom_at": "Γ", "distance_to_the_next_conduction_band_eV": 1.2, "hole_mass_mₑ": 3.9, "hole_masses_by_direction_mₑ": {"along b": 2.5, "along c": 2.7, "along a": "over 50"}, "hole_density_of_states_mass_mₑ": 15, "effective_density_of_valence_states_at_300_K_per_cm3": 1.5e+21, "valence_top_at": "Γ", "distance_to_the_next_valence_band_eV": 0.0}, "structure": {"cell": {"a": 8.586, "b": 6.357, "c": 6.392}, "sites": [["K", "8d", 0.1771, 0, 0], ["Li", "8f", 0, 0.1249, 0.3739], ["O", "8f", 0, 0.1699, 0.6668]], "relaxed_in": "r²SCAN", "starting_structure": "a calculated one from the Materials Project"}, "ground_state": {"method": "r²SCAN", "program": "dft", "energy_above_hull_meV_per_atom": 8, "magnetic_order": "none"}, "notes_on_the_results": {"notes": ["Holes, whose edge lies at Γ: 2.46 mₑ along b, 2.73 along c and 200 along a, with a harmonic mean of 3.86. Their density-of-states mass, with all bands and valleys, is 15.3 mₑ. At the edge's own wavevector, the next band lies 0.01 eV lower. Among the states within 0.1 eV of the edge, that vertical distance falls to zero."]}, "run_times": {"this_property": ["r²SCAN single point with band energies (12 atoms, 60 k-points, bands at 60 k-points): 12 s on 4 vCPUs (AMD EPYC).", "r²SCAN single point with band energies, 5 runs (12 atoms, 60 k-points): from 8 s (bands at 216 k-points) to 12 s (bands at 320 k-points) on 16 vCPUs (AMD EPYC), summing to 52 s.", "BoltzTraP2, band interpolation and Boltzmann transport (12 atoms, 7 bands, 774 irreducible k-points): 27 s on 4 vCPUs (AMD EPYC).", "Together these used 16 vCPU-minutes."]}}